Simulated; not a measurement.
{"formula": "AcTcPO", "space_group": "P4/nmm", "property": "orbital make-up of the electronic states", "method": {"name": "r²SCAN, with Löwdin's projections of the states", "program": "our DFT code", "known_error": "In our tests on 61 crystals, our DFT code and VASP agreed within 0.05 eV on a centre and 1 point on a share nine times in ten, but another choice of orbitals often changes a share by 10 to 60% of itself, and typically moves a centre by 0.1 eV, or by 0.3 for an early metal's d and 0.7 for a metal's p."}, "notes": ["Our DFT code projects the states on free atoms' orbitals, made orthogonal by Löwdin's method, and our own script averages over energy, so counts and shares are approximate.", "The values leave out spin–orbit coupling."], "caution": "The crystal's structure or ground state is in some doubt; see the notes after the results.", "values": {"filled_shells": null, "shares_at_the_fermi_level_percent": null}, "structure": {"origin_choice": 2, "cell": {"a": 4.165, "c": 8.791}, "sites": [["Ac", "2c", 0.25, 0.25, 0.3519], ["Tc", "2a", 0.75, 0.25, 0], ["P", "2c", 0.25, 0.25, 0.8764], ["O", "2b", 0.75, 0.25, 0.5]], "relaxed_in": "r²SCAN", "starting_structure": "a calculated one from the Alexandria database"}, "ground_state": {"method": "r²SCAN", "program": "our DFT code", "energy_above_hull_meV_per_atom": 0, "magnetic_order": "ferromagnetic", "kind_of_order_is_decided_in_this_method": false}, "notes_on_the_results": {"notes": ["A run for this analysis departs from the ground state's: a moment differs by 0.15 μB. So one of the two isn't converged, or they are in different states. For that reason its figures, which follow, don't count as the crystal's values. Filled states per atom, of the shells that this analysis covers, with their centre, and in brackets their mean energies around the 10% and the 90% mark: Ac 6d, 1.3 electrons at −3.77 eV (−6.39 to −1.14); Ac 5f, 0.4 electrons at −3.30 eV (−6.64 to −0.72); Tc 4d, 6.4 electrons at −2.30 eV (−5.56 to −0.31); P 3p, 3.4 electrons at −4.04 eV (−5.44 to −2.15); O 2p, 4.6 electrons at −3.63 eV (−4.47 to −2.78). Energies are from the Fermi level, and states are counted down to −12 eV. A shell may have gaps between its marks, and a little weight in a distant band can pull either one far out. The d shell of Ac is wide enough to take in part of its neighbours' states, so its count can be too high. The f shell of Ac is empty in the free atom, so what is counted in it is mixed in from other states, and depends much on the projection.", "A run for this analysis departs from the ground state's: a moment differs by 0.15 μB. So one of the two isn't converged, or they are in different states. For that reason its figures, which follow, don't count as the crystal's values. States at the Fermi level, per eV and per atom of each element: Ac 6d 0.097, Ac 5f 0.051, Tc 4d 1.523, P 3p 0.198 and O 2p 0.019. So the states there are 5% Ac 6d, 3% Ac 5f, 76% Tc 4d, 10% P 3p, 1% O 2p and 6% in other orbitals. The d shell of Ac is wide enough to take in part of its neighbours' states, so its share can be too high. All the states, of both spins, per eV and atom: 0.502 at the Fermi level. Below it they average 0.662 over 0.3 eV and 0.588 over 1.5 eV, and above it 0.442 and 0.261. Within 1.5 eV of the Fermi level, and averaged over about 0.1 eV, that density is highest (0.80) at −0.30 eV, and stays above half of that from −1.38 to +0.47 eV. It is lowest (0.13) at +1.10 eV.", "The remaining notes are on the crystal's structure and ground state.", "The magnetic order is undecided, since the lowest states are too close to rank with confidence. DFT often gives a metal weak moments that the real one lacks, so this one's may not be real."]}, "run_times": {"this_property": ["Our DFT code, r²SCAN single point with density of states, 4 runs (8 atoms, 2,048-point k-mesh for the density of states, spin-polarised): from 49 s (1,014 k-points) to 80 s (324 k-points) on 16 vCPUs (Intel Xeon), summing to 4.3 min."]}}